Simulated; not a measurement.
{"formula": "La2MgTiO6", "space_group": "R-3", "property": "phonon spectrum", "method": {"name": "harmonic phonons by finite displacements in r²SCAN", "program": "Our DFT code for the forces and phonopy 4.13 for the interpolation, with our own scripts for the force constants and sums", "known_error": "In our tests of r²SCAN, 11 of 136 crystals with a measured structure had an imaginary mode, and in 7 crystals whose lowest mode was at 20i to 73i cm⁻¹, VASP's lay within 9 cm⁻¹ of it."}, "notes": ["The force constants are from frozen waves at 4 distinct wavevectors, on a superlattice that is at least 11 Å across.", "The LO–TO splitting is from Born charges and ε∞ found by perturbation theory in our DFT code with r²SCAN.", "The zone's boundary is listed only where a wave doubles the cell.", "The dispersion's lines are in the reciprocal axes of the conventional cell, and run from Γ up to the wave that doubles the primitive cell. A point with * is interpolated, which is least sure for the lowest branches, and can make a real mode imaginary. At ζ = 0 the longitudinal modes have their shift for that direction. A mode with * that lies below the lowest calculated one may be the interpolation's own error.", "A negative frequency is an imaginary one.", "Wavevectors q are in the reciprocal axes of the conventional cell.", "The remaining notes are on the crystal's structure and ground state.", "In a wide-gap oxide of Ti, V, Nb, Ta, Mo or W, the gap in r²SCAN is typically 0 to 15% below the measured edge of absorption, by our tests."], "caution": "Some of these results are doubtful; see the notes after them.", "values": {"has_imaginary_modes": true, "most_imaginary_frequency_cm-1": -28, "most_imaginary_at": "Γ", "highest_frequency_cm-1": 731, "optical_frequencies_at_gamma_cm-1": [-28, -28, 91, 104, 156, 156, 170, 170, 242, 242, 302, 316, 344, 344, 394, 396, 402, 402, 412, 445, 445, 502, 502, 530, 573, 573, 729], "frequencies_at_zone_boundary_cm-1": {"q = (0, 1/2, 1)": [51, 75, 84, 102, 105, 116, 174, 177, 177, 222, 236, 246, 285, 300, 314, 334, 348, 352, 364, 385, 442, 451, 498, 506, 515, 538, 562, 596, 639, 710], "q = (1/2, 0, 1/2)": [70, 80, 80, 99, 101, 105, 132, 145, 168, 177, 249, 258, 282, 296, 334, 338, 355, 376, 376, 387, 400, 418, 478, 496, 528, 535, 548, 565, 688, 729], "q = (0, 0, 3/2)": [84, 90, 90, 102, 102, 121, 183, 183, 185, 185, 248, 305, 305, 327, 333, 353, 356, 356, 401, 401, 417, 417, 454, 481, 495, 495, 564, 564, 683, 719]}, "dispersion_cm-1": {"(ζ, 0, 0)": {"ζ = 0": [-28, -28, 0, 0, 0, 91, 104, 156, 170, 170, 195, 242, 261, 302, 316, 344, 394, 396, 401, 402, 412, 445, 445, 502, 502, 525, 530, 573, 697, 729], "ζ = 3/4*": [78, 81, 88, 97, 110, 122, 163, 178, 180, 190, 221, 273, 291, 311, 323, 349, 354, 370, 375, 395, 412, 421, 488, 494, 510, 516, 553, 575, 675, 720], "ζ = 3/2": [51, 75, 84, 102, 105, 116, 174, 177, 177, 222, 236, 246, 285, 300, 314, 334, 348, 352, 364, 385, 442, 451, 498, 506, 515, 538, 562, 596, 639, 710]}, "(ζ, ζ, 0)": {"ζ = 0": [-28, -28, 0, 0, 0, 91, 104, 156, 170, 170, 195, 242, 261, 302, 316, 344, 394, 396, 401, 402, 412, 445, 445, 502, 502, 525, 530, 573, 697, 729], "ζ = 1/12*": [-31, 31, 40, 49, 66, 101, 102, 157, 161, 168, 198, 244, 261, 302, 318, 346, 383, 385, 400, 403, 404, 444, 466, 496, 502, 529, 534, 571, 694, 730], "ζ = 1/3*": [65, 72, 84, 88, 105, 123, 152, 173, 180, 207, 244, 247, 288, 291, 299, 344, 351, 366, 385, 394, 414, 421, 485, 514, 521, 542, 550, 574, 668, 719], "ζ = 1/2": [51, 75, 84, 102, 105, 116, 174, 177, 177, 222, 236, 246, 285, 300, 314, 334, 348, 352, 364, 385, 442, 451, 498, 506, 515, 538, 562, 596, 639, 710]}, "(0, 0, ζ)": {"ζ = 0": [-28, -28, 0, 0, 0, 104, 156, 156, 170, 170, 206, 242, 242, 302, 344, 344, 391, 396, 402, 402, 410, 445, 445, 449, 502, 502, 573, 573, 667, 729], "ζ = 3/4*": [62, 62, 81, 81, 92, 108, 171, 171, 173, 173, 211, 268, 268, 310, 352, 361, 361, 386, 386, 388, 439, 441, 441, 464, 498, 498, 569, 569, 673, 726], "ζ = 3/2": [84, 90, 90, 102, 102, 121, 183, 183, 185, 185, 248, 305, 305, 327, 333, 353, 356, 356, 401, 401, 417, 417, 454, 481, 495, 495, 564, 564, 683, 719]}}, "density_of_states": {"bin_width_cm-1": 40, "percent_of_modes": [0, 6, 12, 5, 9, 4, 5, 8, 8, 10, 6, 2, 9, 6, 4, 0, 2, 2, 2], "percent_imaginary": 0.1}, "mean_frequency_cm-1": null, "zero_point_energy_meV_per_atom": null, "vibrational_entropy_J_per_K_mol_atoms": null, "isochoric_heat_capacity_J_per_K_mol_atoms": null}, "measured": ["Measured on La2MgTiO6 (P21/c): highest zone-centre phonon 722.2 cm⁻¹ (powder, Raman)."], "structure": {"cell": {"a": 5.591, "c": 13.459}, "sites": [["La", "6c", 0, 0, 0.2499], ["Mg", "3a", 0, 0, 0], ["Ti", "3b", 0, 0, 0.5], ["O", "18f", 0.0101, 0.4348, 0.2487]], "relaxed_in": "r²SCAN", "starting_structure": "a calculated one from the Open Quantum Materials Database"}, "ground_state": {"method": "r²SCAN", "program": "our DFT code", "energy_above_hull_meV_per_atom": 6, "magnetic_order": "none"}, "notes_on_the_results": {"notes": ["There are imaginary modes at 1 of the 4 wavevectors that were calculated. The lowest calculated mode is 28i cm⁻¹ at Γ. It has 80% of its kinetic energy on O and 20% on La. O moves furthest. So the crystal would distort at 0 K, unless zero-point motion prevents it. Heat can make such a structure stable, which harmonic phonons can't show.", "The optical frequencies at Γ are without the shift of the longitudinal modes, which takes none above the highest.", "The sums over the modes don't count as values, since they need every mode to be real. With every imaginary mode, which is 0.1% of all, taken as a real one of the same size, the sums over the zone give a mean frequency of 328 cm⁻¹, a zero-point energy of 61.0 meV per atom, and at 298 K an entropy of 21.6 and a heat capacity of 19.7 J/(K·mol of atoms). The lowest gap in the spectrum runs from 596 to 639 cm⁻¹.", "The remaining notes are on the crystal's structure and ground state.", "The crystal lies 6 meV per atom above another structure of this formula, a measured one (COD 1521493) in space group P2_1/c."]}, "run_times": {"this_property": ["Our DFT code, r²SCAN single point, 51 runs: from 10 s (10 atoms, 4×4×4 k-mesh) to 41 s (20 atoms, 32 k-points) on 4 vCPUs, summing to 20 min.", "Our DFT code, r²SCAN DFPT permittivity and Born charges with their ground state (10 atoms, 4×4×4 k-mesh, further k-points of its own for the field's response): 9 s on 16 vCPUs (AMD EPYC).", "phonopy, phonon spectrum and thermal properties from given force constants (10 atoms): 3 s on 4 vCPUs (AMD EPYC).", "phonopy, phonon density of states from given force constants (10 atoms): 2 s on 4 vCPUs (AMD EPYC).", "phonopy, phonon dispersion from given force constants (10 atoms): 2 s on 4 vCPUs (AMD EPYC).", "Together these used 84 vCPU-minutes."]}}